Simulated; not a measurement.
{"series": "Core levels after adsorption of HfCl4 on bare silicides and aluminides", "what_changes": "the compound", "about": "These values are gathered from the members' own records, and the series may have further members that aren't given here. A pair of members is compared in the methods that have both. The methods disagree on it if two put it in opposite orders, each by more than any stated margin, and it's otherwise too close to tell if one is within that margin. Signs are counted likewise. A percentage is null where the mean size is within the margin. Agreement between methods doesn't show that they're right.", "quantities": [{"quantity": "Hf 4f7/2 binding energy from the Fermi level, in eV", "methods_and_checks": ["Plane-wave PAW DFT in VASP 6.6.1, as the difference of total energies with and without a core hole, corrected on a surface for the hole's periodic images. Each functional takes the same structure, which r²SCAN+rVV10 in our DFT code relaxed, mostly from a learned potential's proposal. Each element's binding energies are tied to one measured line, so the functionals' agreement on their size shows little, and it's their changes between members that test them. The runs have a frozen core, and on our test molecules r²SCAN's 2p shifts of Al, Si, P and S were on average 6 to 7% larger than all-electron PySCF's, by up to 0.6 eV, and some metals' were off by as large a share or more. A small shift whose initial- and final-state parts nearly cancel can be off by a larger one. A member with unlike atoms of an element gives the sort that its note names. Unless the quantity names an element, that atom can be of another element from one member to the next, as the one that binds comes first. Outside metals each face has its own zero, its vacuum level, so a change of binding energy between faces includes that of their potentials, and spectra wouldn't show it as it stands. Members can differ in their site and coverage, and their own records have the known errors."], "members": [{"member": "bare C54-TiSi₂(001)", "note": "4f7/2 of Hf in HfCl4, bonded to 4 Cl, and to 2 Si and 2 Ti of the surface; its own record has a doubt; its sort is unchecked against measurements", "r²SCAN": 15.24, "RPBE": 15.17, "PBEsol": 15.1}, {"member": "bare CoSi₂(111), ending in a Si–Co–Si trilayer", "note": "4f7/2 of Hf in HfCl4, bonded to 4 Cl, and to Co and 2 Si of the surface; its sort is unchecked against measurements", "r²SCAN": 16.04, "RPBE": 15.89, "PBEsol": 15.8}, {"member": "bare NiSi(010), in the setting Pnma, whose b is the shortest axis", "note": "4f7/2 of Hf in HfCl4, bonded to 4 Cl, and to 2 Ni and Si of the surface; its sort is unchecked against measurements", "r²SCAN": 16.3, "RPBE": 16.12, "PBEsol": 16.03}, {"member": "bare NiAl(110)", "note": "4f7/2 of Hf in HfCl4, bonded to 4 Cl, and to Ni of the surface; its sort is unchecked against measurements", "r²SCAN": 16.01, "RPBE": 15.85, "PBEsol": 15.77}, {"member": "bare RuAl(110)", "note": "4f7/2 of Hf in HfCl4, bonded to 4 Cl, and to Al of the surface; its sort is unchecked against measurements", "r²SCAN": 15.6, "RPBE": 15.47, "PBEsol": 15.4}], "agreement": {"margin": 0.1, "all methods": {"on_each_member's_sign": {"agree": 5, "disagree": 0}, "on_each_pair's_order": {"agree": 9, "disagree": 0, "too_close_to_tell": 1}}, "RPBE against r²SCAN": {"on_each_member's_sign": {"agree": 5, "disagree": 0}, "on_each_pair's_order": {"agree": 9, "disagree": 0, "too_close_to_tell": 1}, "mean_difference": -0.138, "mean_absolute_difference_as_percent_of_the_mean_size": 0.9, "mean_absolute_difference_in_changes_between_members_as_percent_of_their_mean_size": 9.8}, "PBEsol against r²SCAN": {"on_each_member's_sign": {"agree": 5, "disagree": 0}, "on_each_pair's_order": {"agree": 9, "disagree": 0, "too_close_to_tell": 1}, "mean_difference": -0.218, "mean_absolute_difference_as_percent_of_the_mean_size": 1.4, "mean_absolute_difference_in_changes_between_members_as_percent_of_their_mean_size": 11.7}}}, {"quantity": "shift from free HfCl4's Hf bonded to 4 Cl, in eV", "methods_and_checks": ["Plane-wave PAW DFT in VASP 6.6.1, as the difference of total energies with and without a core hole, corrected on a surface for the hole's periodic images. Each functional takes the same structure, which r²SCAN+rVV10 in our DFT code relaxed, mostly from a learned potential's proposal. Each element's binding energies are tied to one measured line, so the functionals' agreement on their size shows little, and it's their changes between members that test them. The runs have a frozen core, and on our test molecules r²SCAN's 2p shifts of Al, Si, P and S were on average 6 to 7% larger than all-electron PySCF's, by up to 0.6 eV, and some metals' were off by as large a share or more. A small shift whose initial- and final-state parts nearly cancel can be off by a larger one. A member with unlike atoms of an element gives the sort that its note names. Unless the quantity names an element, that atom can be of another element from one member to the next, as the one that binds comes first. Outside metals each face has its own zero, its vacuum level, so a change of binding energy between faces includes that of their potentials, and spectra wouldn't show it as it stands. Members can differ in their site and coverage, and their own records have the known errors."], "members": [{"member": "bare C54-TiSi₂(001)", "note": "4f7/2 of Hf in HfCl4, bonded to 4 Cl, and to 2 Si and 2 Ti of the surface; counted from free HfCl4's Hf bonded to 4 Cl; its own record has a doubt; its sort is unchecked against measurements", "r²SCAN": -5.27, "RPBE": -5.09, "PBEsol": -4.94}, {"member": "bare CoSi₂(111), ending in a Si–Co–Si trilayer", "note": "4f7/2 of Hf in HfCl4, bonded to 4 Cl, and to Co and 2 Si of the surface; counted from free HfCl4's Hf bonded to 4 Cl; its sort is unchecked against measurements", "r²SCAN": -2.94, "RPBE": -2.97, "PBEsol": -2.89}, {"member": "bare NiSi(010), in the setting Pnma, whose b is the shortest axis", "note": "4f7/2 of Hf in HfCl4, bonded to 4 Cl, and to 2 Ni and Si of the surface; counted from free HfCl4's Hf bonded to 4 Cl; its sort is unchecked against measurements", "r²SCAN": -3.25, "RPBE": -3.26, "PBEsol": -3.13}, {"member": "bare NiAl(110)", "note": "4f7/2 of Hf in HfCl4, bonded to 4 Cl, and to Ni of the surface; counted from free HfCl4's Hf bonded to 4 Cl; its sort is unchecked against measurements", "r²SCAN": -3.44, "RPBE": -3.45, "PBEsol": -3.31}, {"member": "bare RuAl(110)", "note": "4f7/2 of Hf in HfCl4, bonded to 4 Cl, and to Al of the surface; counted from free HfCl4's Hf bonded to 4 Cl; its sort is unchecked against measurements", "r²SCAN": -3.92, "RPBE": -3.86, "PBEsol": -3.69}], "agreement": {"margin": 0.1, "all methods": {"on_each_member's_sign": {"agree": 5, "disagree": 0}, "on_each_pair's_order": {"agree": 10, "disagree": 0}}, "RPBE against r²SCAN": {"on_each_member's_sign": {"agree": 5, "disagree": 0}, "on_each_pair's_order": {"agree": 10, "disagree": 0}, "mean_difference": 0.038, "mean_absolute_difference_as_percent_of_the_mean_size": 1.5, "mean_absolute_difference_in_changes_between_members_as_percent_of_their_mean_size": 9.2}, "PBEsol against r²SCAN": {"on_each_member's_sign": {"agree": 5, "disagree": 0}, "on_each_pair's_order": {"agree": 10, "disagree": 0}, "mean_difference": 0.172, "mean_absolute_difference_as_percent_of_the_mean_size": 4.6, "mean_absolute_difference_in_changes_between_members_as_percent_of_their_mean_size": 12.6}}}, {"quantity": "Cl 2p3/2 binding energy from the Fermi level, in eV", "methods_and_checks": ["Plane-wave PAW DFT in VASP 6.6.1, as the difference of total energies with and without a core hole, corrected on a surface for the hole's periodic images. Each functional takes the same structure, which r²SCAN+rVV10 in our DFT code relaxed, mostly from a learned potential's proposal. Each element's binding energies are tied to one measured line, so the functionals' agreement on their size shows little, and it's their changes between members that test them. The runs have a frozen core, and on our test molecules r²SCAN's 2p shifts of Al, Si, P and S were on average 6 to 7% larger than all-electron PySCF's, by up to 0.6 eV, and some metals' were off by as large a share or more. A small shift whose initial- and final-state parts nearly cancel can be off by a larger one. A member with unlike atoms of an element gives the sort that its note names. Unless the quantity names an element, that atom can be of another element from one member to the next, as the one that binds comes first. Outside metals each face has its own zero, its vacuum level, so a change of binding energy between faces includes that of their potentials, and spectra wouldn't show it as it stands. Members can differ in their site and coverage, and their own records have the known errors."], "members": [{"member": "bare C54-TiSi₂(001)", "note": "2p3/2 of Cl in HfCl4, bonded to Hf, and to Ti of the surface; its own record has a doubt; its sort is unchecked against measurements", "r²SCAN": 199.08, "RPBE": 199.08, "PBEsol": 199.12}, {"member": "bare CoSi₂(111), ending in a Si–Co–Si trilayer", "note": "2p3/2 of Cl in HfCl4, bonded to Hf, and to Si of the surface; its sort is unchecked against measurements", "r²SCAN": 198.79, "RPBE": 198.81, "PBEsol": 198.85}, {"member": "bare NiSi(010), in the setting Pnma, whose b is the shortest axis", "note": "2p3/2 of Cl in HfCl4, bonded to Hf, and to Si of the surface; its sort is unchecked against measurements", "r²SCAN": 199.46, "RPBE": 199.43, "PBEsol": 199.46}, {"member": "bare NiAl(110)", "note": "2p3/2 of Cl in HfCl4, bonded to Hf, and to Al of the surface; its sort is unchecked against measurements", "r²SCAN": 198.78, "RPBE": 198.8, "PBEsol": 198.82}, {"member": "bare RuAl(110)", "note": "2p3/2 of Cl in HfCl4, bonded to Hf, and to Ru of the surface; its sort is unchecked against measurements", "r²SCAN": 198.7, "RPBE": 198.74, "PBEsol": 198.78}], "agreement": {"margin": 0.1, "all methods": {"on_each_member's_sign": {"agree": 5, "disagree": 0}, "on_each_pair's_order": {"agree": 7, "disagree": 0, "too_close_to_tell": 3}}, "RPBE against r²SCAN": {"on_each_member's_sign": {"agree": 5, "disagree": 0}, "on_each_pair's_order": {"agree": 7, "disagree": 0, "too_close_to_tell": 3}, "mean_difference": 0.01, "mean_absolute_difference_as_percent_of_the_mean_size": 0.0, "mean_absolute_difference_in_changes_between_members_as_percent_of_their_mean_size": 8.8}, "PBEsol against r²SCAN": {"on_each_member's_sign": {"agree": 5, "disagree": 0}, "on_each_pair's_order": {"agree": 7, "disagree": 0, "too_close_to_tell": 3}, "mean_difference": 0.044, "mean_absolute_difference_as_percent_of_the_mean_size": 0.0, "mean_absolute_difference_in_changes_between_members_as_percent_of_their_mean_size": 9.9}}}, {"quantity": "shift from free HfCl4's Cl bonded to Hf, in eV", "methods_and_checks": ["Plane-wave PAW DFT in VASP 6.6.1, as the difference of total energies with and without a core hole, corrected on a surface for the hole's periodic images. Each functional takes the same structure, which r²SCAN+rVV10 in our DFT code relaxed, mostly from a learned potential's proposal. Each element's binding energies are tied to one measured line, so the functionals' agreement on their size shows little, and it's their changes between members that test them. The runs have a frozen core, and on our test molecules r²SCAN's 2p shifts of Al, Si, P and S were on average 6 to 7% larger than all-electron PySCF's, by up to 0.6 eV, and some metals' were off by as large a share or more. A small shift whose initial- and final-state parts nearly cancel can be off by a larger one. A member with unlike atoms of an element gives the sort that its note names. Unless the quantity names an element, that atom can be of another element from one member to the next, as the one that binds comes first. Outside metals each face has its own zero, its vacuum level, so a change of binding energy between faces includes that of their potentials, and spectra wouldn't show it as it stands. Members can differ in their site and coverage, and their own records have the known errors."], "members": [{"member": "bare C54-TiSi₂(001)", "note": "2p3/2 of Cl in HfCl4, bonded to Hf, and to Ti of the surface; counted from free HfCl4's Cl bonded to Hf; its own record has a doubt; its sort is unchecked against measurements", "r²SCAN": -3.28, "RPBE": -3.28, "PBEsol": -3.17}, {"member": "bare CoSi₂(111), ending in a Si–Co–Si trilayer", "note": "2p3/2 of Cl in HfCl4, bonded to Hf, and to Si of the surface; counted from free HfCl4's Cl bonded to Hf; its sort is unchecked against measurements", "r²SCAN": -2.05, "RPBE": -2.16, "PBEsol": -2.08}, {"member": "bare NiSi(010), in the setting Pnma, whose b is the shortest axis", "note": "2p3/2 of Cl in HfCl4, bonded to Hf, and to Si of the surface; counted from free HfCl4's Cl bonded to Hf; its sort is unchecked against measurements", "r²SCAN": -1.94, "RPBE": -2.06, "PBEsol": -1.95}, {"member": "bare NiAl(110)", "note": "2p3/2 of Cl in HfCl4, bonded to Hf, and to Al of the surface; counted from free HfCl4's Cl bonded to Hf; its sort is unchecked against measurements", "r²SCAN": -2.52, "RPBE": -2.62, "PBEsol": -2.51}, {"member": "bare RuAl(110)", "note": "2p3/2 of Cl in HfCl4, bonded to Hf, and to Ru of the surface; counted from free HfCl4's Cl bonded to Hf; its sort is unchecked against measurements", "r²SCAN": -2.68, "RPBE": -2.7, "PBEsol": -2.56}], "agreement": {"margin": 0.1, "all methods": {"on_each_member's_sign": {"agree": 5, "disagree": 0}, "on_each_pair's_order": {"agree": 8, "disagree": 0, "too_close_to_tell": 2}}, "RPBE against r²SCAN": {"on_each_member's_sign": {"agree": 5, "disagree": 0}, "on_each_pair's_order": {"agree": 8, "disagree": 0, "too_close_to_tell": 2}, "mean_difference": -0.07, "mean_absolute_difference_as_percent_of_the_mean_size": 2.8, "mean_absolute_difference_in_changes_between_members_as_percent_of_their_mean_size": 10.0}, "PBEsol against r²SCAN": {"on_each_member's_sign": {"agree": 5, "disagree": 0}, "on_each_pair's_order": {"agree": 9, "disagree": 0, "too_close_to_tell": 1}, "mean_difference": 0.04, "mean_absolute_difference_as_percent_of_the_mean_size": 2.2, "mean_absolute_difference_in_changes_between_members_as_percent_of_their_mean_size": 12.7}}}, {"quantity": "shift from the substrate's own line, of a surface atom that the species has changed, in eV", "methods_and_checks": ["Plane-wave PAW DFT in VASP 6.6.1, as the difference of total energies with and without a core hole, corrected on a surface for the hole's periodic images. Each functional takes the same structure, which r²SCAN+rVV10 in our DFT code relaxed, mostly from a learned potential's proposal. Each element's binding energies are tied to one measured line, so the functionals' agreement on their size shows little, and it's their changes between members that test them. The runs have a frozen core, and on our test molecules r²SCAN's 2p shifts of Al, Si, P and S were on average 6 to 7% larger than all-electron PySCF's, by up to 0.6 eV, and some metals' were off by as large a share or more. A small shift whose initial- and final-state parts nearly cancel can be off by a larger one. A member with unlike atoms of an element gives the sort that its note names. Unless the quantity names an element, that atom can be of another element from one member to the next, as the one that binds comes first. Outside metals each face has its own zero, its vacuum level, so a change of binding energy between faces includes that of their potentials, and spectra wouldn't show it as it stands. Members can differ in their site and coverage, and their own records have the known errors."], "members": [{"member": "bare C54-TiSi₂(001)", "note": "2p3/2 of surface Ti bonded to 8 Si, and to Cl and Hf of the species; its own record has a doubt; its sort is unchecked against measurements", "r²SCAN": 0.6, "RPBE": 0.55, "PBEsol": 0.56}, {"member": "bare CoSi₂(111), ending in a Si–Co–Si trilayer", "note": "2p3/2 of surface Si bonded to 3 Co and 2 Si, and to Cl and Hf of the species; its sort is unchecked against measurements", "r²SCAN": 0.04, "RPBE": 0.01, "PBEsol": 0.03}, {"member": "bare NiSi(010), in the setting Pnma, whose b is the shortest axis", "note": "2p3/2 of surface Ni bonded to 4 Si, and to Cl and Hf of the species; its sort is unchecked against measurements", "r²SCAN": -0.73, "RPBE": -0.72, "PBEsol": -0.7}, {"member": "bare NiAl(110)", "note": "2p3/2 of surface Ni bonded to 6 Al and 4 Ni, and to Hf of the species; its sort is unchecked against measurements", "r²SCAN": 0.66, "RPBE": 0.59, "PBEsol": 0.57}, {"member": "bare RuAl(110)", "note": "3d5/2 of surface Ru bonded to 6 Al and 4 Ru, and to Cl of the species; its sort is unchecked against measurements", "r²SCAN": 0.2, "RPBE": 0.18, "PBEsol": 0.19}], "agreement": {"margin": 0.1, "all methods": {"on_each_member's_sign": {"agree": 4, "disagree": 0, "too_close_to_tell": 1}, "on_each_pair's_order": {"agree": 9, "disagree": 0, "too_close_to_tell": 1}}, "RPBE against r²SCAN": {"on_each_member's_sign": {"agree": 4, "disagree": 0, "too_close_to_tell": 1}, "on_each_pair's_order": {"agree": 9, "disagree": 0, "too_close_to_tell": 1}, "mean_difference": -0.032, "mean_absolute_difference_as_percent_of_the_mean_size": 8.1, "mean_absolute_difference_in_changes_between_members_as_percent_of_their_mean_size": 5.7}, "PBEsol against r²SCAN": {"on_each_member's_sign": {"agree": 4, "disagree": 0, "too_close_to_tell": 1}, "on_each_pair's_order": {"agree": 9, "disagree": 0, "too_close_to_tell": 1}, "mean_difference": -0.024, "mean_absolute_difference_as_percent_of_the_mean_size": 8.1, "mean_absolute_difference_in_changes_between_members_as_percent_of_their_mean_size": 8.1}}}]}